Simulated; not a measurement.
{"formula": "Y2Pd3GaSn4", "space_group": "P-4m2", "property": "relaxed structure and formation energy", "method": {"name": "r²SCAN", "program": "dft", "known_error": "On alloys and other crystals with few anions or none in our tests, it missed measured formation enthalpies by 0.05 eV per atom and volumes by 1.5% on average. Its competing phases and elements may have used any of our builds. Put on one zero, their energies agreed within 0.13 meV per atom in nine of ten, but about one magnetic run in fifty ended in another state."}, "notes": ["The values with spin–orbit coupling rest on a further run, with no atom moved. All the others leave it out.", "The hull is built from a list of measured and predicted phases of these elements, in the same method. Most of those were relaxed by a learned potential and then loosely by DFT, which in a few left the potential's cell as it was.", "In our tests the cohesive energies of 22 transition metals missed by 0.4 eV per atom on average, and a compound carries its elements' errors in proportion.", "The states at the Fermi level are averaged over about 0.1 eV.", "A label such as Pd1 counts that element's sites, in the structure's order.", "Our list of phases has no other structure of this formula, so none was compared.", "r²SCAN puts grey tin, the reference for Sn, about 0.1 eV per atom too far below white tin, the metal (against the real difference in Mehl et al., arXiv:2010.07168). So a metal's formation energy can be about 0.1 eV too high for each Sn atom, as our fit to measured intermetallics also finds, with a wide scatter. That changes its energy above the hull only where elemental Sn is a competing phase."], "values": {"formation_energy_eV_per_atom": -0.652, "energy_above_hull_meV_per_atom": 80, "cohesive_energy_eV_per_atom": 4.29, "band_gap_eV": 0.0, "states_at_fermi_level_per_eV_per_atom": 0.23, "unenhanced_sommerfeld_coefficient_mJ_per_K2_per_mol_of_atoms": 0.55, "density_g_per_cm3": 8.01, "volume_Å3_per_atom": 21.6, "magnetic_order": "none", "formation_energy_with_spin_orbit_eV_per_atom": -0.65, "band_gap_with_spin_orbit_eV": 0.0, "states_at_fermi_level_with_spin_orbit_per_eV_per_atom": 0.23, "dimensions_of_bonding": 3, "is_polar": false, "nearest_neighbours_Å": {"Pd–Sn": 2.56, "Ga–Sn": 2.71, "Y–Sn": 3.28}, "neighbours": {"Y": "8 Sn (4 at 3.28 and 4 at 3.66 Å), 6 Pd (4 at 3.29 and 2 at 3.63 Å) and 2 Ga at 3.63 Å", "Pd1": "4 Sn at 2.71 Å, 4 Ga at 3.02 Å and 4 Y at 3.63 Å", "Pd2": "5 Sn (1 at 2.56 and 4 at 2.72 Å) and 4 Y at 3.29 Å", "Ga": "4 Sn at 2.71 Å, 4 Pd at 3.02 Å and 4 Y at 3.63 Å", "Sn1 and Sn2": "4 Pd at 2.72 Å, 4 Sn at 3.02 Å and 4 Y at 3.66 Å [distorted cuboctahedron]", "Sn3": "3 Pd (1 at 2.56 and 2 at 2.71 Å), 2 Ga at 2.71 Å and 4 Y at 3.28 Å"}, "lowest_mixture_of_other_formulas": [{"formula": "YPdSn2", "space_group": "Pnma", "share_of_atoms": 0.8, "formation_energy_eV_per_atom": -0.751, "structure_is_from": "Alexandria"}, {"formula": "PdGa", "space_group": "P2_13", "share_of_atoms": 0.2, "formation_energy_eV_per_atom": -0.656, "structure_is_from": "the Materials Project"}], "energy_above_that_mixture_meV_per_atom": 80}, "structure": {"cell": {"a": 4.273, "c": 11.829}, "sites": [["Y", "2g", 0, 0.5, 0.2486], ["Pd", "1a", 0, 0, 0], ["Pd", "2g", 0, 0.5, 0.6421], ["Ga", "1b", 0.5, 0.5, 0], ["Sn", "1c", 0.5, 0.5, 0.5], ["Sn", "1d", 0, 0, 0.5], ["Sn", "2g", 0, 0.5, 0.8589]], "relaxed_in": "r²SCAN", "before_relaxation": {"source": "a guess, made by putting other elements into a known structure and scaling its cell", "space_group": "P-4m2", "cell": {"a": 4.541, "c": 10.533}, "sites": [["Y", "2g", 0, 0.5, 0.253], ["Pd", "1a", 0, 0, 0], ["Pd", "2g", 0, 0.5, 0.6181], ["Ga", "1b", 0.5, 0.5, 0], ["Sn", "1c", 0.5, 0.5, 0.5], ["Sn", "1d", 0, 0, 0.5], ["Sn", "2g", 0, 0.5, 0.8623]]}}, "notes_on_the_results": {"notes": ["DFT reaches this structure both by itself and after a learned potential has taken the relaxation's first steps. No distortion of lower symmetry was looked for, except any that an order of spins or orbitals brings, so the crystal may be unstable against one.", "The formation energy is relative to hcp Y (ferromagnetic in r²SCAN, unlike the real metal; the moments lower that metal by about 40 meV per Y atom), fcc Pd (ferromagnetic in r²SCAN, unlike the real metal; the moments lower that metal by about 10 meV per Pd atom), α-Ga and grey Sn.", "No lower state came from starting with parallel spins."]}, "run_times": {"relaxation_and_ground_state": ["The learned potential PET-MAD, first guess at the structure, which DFT may not use (10 atoms): 16 s on 4 vCPUs (AMD EPYC).", "r²SCAN single point, 6 runs (10 atoms): from 11 s (144 k-points, light settings) to 30 s (384 k-points) on 4 vCPUs (AMD EPYC), summing to 2.1 min.", "r²SCAN relaxation (10 atoms, 196 k-points, 6 steps): 13 s on 16 vCPUs (AMD EPYC).", "r²SCAN relaxation, 2 runs (10 atoms): 14 s (100 k-points, 2 steps) and 22 s (72 k-points, 6 steps) on 4 vCPUs (AMD EPYC).", "r²SCAN single point with band energies (10 atoms, 196 k-points, bands at 121 k-points): 14 s on 16 vCPUs (AMD EPYC).", "r²SCAN single point with density of states (10 atoms, 147 k-points, 1,176-point k-mesh for the density of states): 15 s on 16 vCPUs (AMD EPYC).", "r²SCAN+SOC single point with density of states (10 atoms, 147 k-points, 1,176-point k-mesh for the density of states): 42 s on 16 vCPUs (AMD EPYC).", "Together these used 34 vCPU-minutes."]}}